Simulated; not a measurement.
{"formula": "Mg5Ag4Zn2", "space_group": "P-1", "property": "orbital make-up of the electronic states", "method": {"name": "r²SCAN, with Löwdin's projections of the states", "program": "our DFT code", "known_error": "In our tests on 61 crystals, our DFT code and VASP agreed within 0.05 eV on a centre and 1 point on a share nine times in ten, but another choice of orbitals often changes a share by 10 to 60% of itself, and typically moves a centre by 0.1 eV, or by 0.3 for an early metal's d and 0.7 for a metal's p."}, "notes": ["Our DFT code projects the states on free atoms' orbitals, made orthogonal by Löwdin's method, and our own script averages over energy, so counts and shares are approximate.", "A shell's centre is the mean energy of the middle 80% of its filled states, over all its element's atoms, and its marks are the means around their 10% and 90% points. Its count includes its share of the bonds, so a formally empty shell has one too.", "In our tests against measurement (in arXiv:1505.05245 and arXiv:2007.11150), r²SCAN put the d states of Zn and Cd 1.6 to 3.2 eV too high.", "Energies are from the Fermi level, and states are counted down to −12 eV, or −17 for Zn 3d. A shell may have gaps between its marks, so its centre is a mean and needn't be a level. Weight in a distant band can pull a mark far out, and the centre too.", "Densities of states are of both spins, and are converged to about 5%, except beside narrow peaks and in dips. Those at the Fermi level are averaged over about 0.1 eV, so beside a steep edge they take in its tail.", "The remaining notes are on the crystal's structure and ground state.", "The crystal's structure is within 0.1 Å of space group C2/m."], "caution": "Some of these results are doubtful; see the notes after them.", "structure": {"cell": {"a": 4.631, "b": 5.45, "c": 8.543, "alpha": 85.92, "beta": 89.86, "gamma": 65.24}, "sites": [["Mg", "1a", 0, 0, 0], ["Mg", "2i", 0.2865, 0.4284, 0.8946], ["Mg", "2i", 0.3561, 0.288, 0.5406], ["Ag", "2i", 0.1668, 0.6654, 0.2753], ["Ag", "2i", 0.4397, 0.1219, 0.1974], ["Zn", "2i", 0.0801, 0.8392, 0.6333]], "relaxed_in": "r²SCAN", "starting_structure": "a calculated one from the Alexandria database"}, "values": {"filled_shells": {"Ag 4d": {"electrons_per_atom": 9.9, "centre_eV": -5.5, "lower_mark_eV": -6.2, "upper_mark_eV": -4.7}, "Zn 3d": {"electrons_per_atom": 10.0, "centre_eV": -7.75, "lower_mark_eV": -7.9, "upper_mark_eV": -7.3}}, "states_at_the_fermi_level_per_eV_per_atom": 0.26, "mean_states_per_eV_per_atom_in_ranges_from_the_fermi_level": {"−1.5 to 0 eV": 0.28, "−0.3 to 0 eV": 0.27, "0 to 0.3 eV": 0.24, "0 to 1.5 eV": 0.27}, "shares_at_the_fermi_level_percent": {"Ag 4d": 4, "the rest": 96}, "states_at_the_fermi_level_per_eV_per_atom_of_its_element": {"Ag 4d": 0.027, "Zn 3d": 0.004}}, "ground_state": {"method": "r²SCAN", "program": "our DFT code", "energy_above_hull_meV_per_atom": 71, "magnetic_order": "none"}, "repeats": [{"of": "the analysis of the shells", "report": ["Our own script projected VASP's r²SCAN states of our DFT code's structure on free atoms' orbitals, made orthogonal by Löwdin's method, so counts and shares are approximate.", "Filled states per atom, of the shells that this analysis covers, with their centre, and in brackets their mean energies around the 10% and the 90% mark: Ag 4d, 9.9 electrons at −5.49 eV (−6.19 to −4.64); Zn 3d, 10.0 electrons at −7.75 eV (−7.94 to −7.35).", "Energies are from the Fermi level, and states are counted down to −12 eV, or −17 for Zn 3d. A shell may have gaps between its marks, and a little weight in a distant band can pull either one far out."]}, {"of": "the analysis of the Fermi level", "report": ["Our own script projected VASP's r²SCAN states of our DFT code's structure on free atoms' orbitals, made orthogonal by Löwdin's method, so counts and shares are approximate.", "States at the Fermi level, per eV and per atom of each element: Ag 4d 0.026 and Zn 3d 0.003. So the states there are 4% Ag 4d and 96% in other orbitals.", "All the states, of both spins, per eV and atom: 0.250 at the Fermi level. Below it they average 0.265 over 0.3 eV and 0.282 over 1.5 eV, and above it 0.241 and 0.266.", "Within 1.5 eV of the Fermi level, and averaged over about 0.1 eV, that density is highest (0.35) at +1.20 eV. It is lowest (0.22) at +0.75 eV."]}], "notes_on_the_results": {"notes": ["Within 1.5 eV of the Fermi level the density of states, per eV and atom and averaged over about 0.1 eV, is highest (0.35) at +1.20 eV. Within 1.5 eV of the Fermi level it is lowest (0.22) at +0.80 eV.", "The rest of the states lies in shells that aren't named, such as most elements' outer s, or in no orbital, as between the atoms. At the Fermi level it is so large that the named shells are a poor description. Most metals' empty p shells aren't projected on, so their neighbours' counts and shares take in part of that weight."]}, "run_times": {"this_property": ["Our DFT code, r²SCAN single point with density of states (11 atoms, 252 k-points, 1,664-point k-mesh for the density of states): 68 s on 16 vCPUs (AMD EPYC)."]}}